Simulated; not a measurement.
{"formula": "SbP4O12", "space_group": "P-1", "property": "elastic stiffness", "method": {"name": "r²SCAN, from the stresses under strains of about 1% with the atoms relaxed, at 0 K", "program": "dft", "known_error": "In our tests of r²SCAN on semiconductors and insulators without moments, the bulk modulus was typically 6% from the measured one (167 crystals), and the shear modulus 4%, mostly too high (57)."}, "notes": ["The constants are the independent ones, in Voigt's notation, with x along a and y in the plane of a and b.", "The first three moduli are a polycrystal's, as Hill's means of Reuss's and Voigt's bounds, and they give the sound speeds and the Debye temperature. The hydrostatic bulk modulus is a single crystal's, in the limit of zero pressure. The minimum conductivity is Cahill's estimate of what vibrations alone would carry in the same solid fully disordered, at high temperature, and isn't the crystal's.", "An elastically stable crystal can still have unstable vibrations.", "The values leave out spin–orbit coupling.", "The remaining notes are on the crystal's structure and ground state.", "The gap in r²SCAN is typically 20 to 30% too narrow, by our tests."], "caution": "Some of these results are doubtful; see the notes after them.", "structure": {"cell": {"a": 7.101, "b": 7.734, "c": 9.941, "alpha": 94.49, "beta": 108.07, "gamma": 112.7}, "sites": [["Sb", "1a", 0, 0, 0], ["Sb", "1g", 0, 0.5, 0.5], ["P", "2i", -0.0284, 0.3405, 0.8041], ["P", "2i", 0.28, 0.7133, 0.0077], ["P", "2i", 0.2883, 0.2581, 0.5401], ["P", "2i", 0.4825, 0.3264, 0.3158], ["O", "2i", -0.027, 0.1494, 0.8088], ["O", "2i", 0.0914, 0.6283, 0.3522], ["O", "2i", 0.1222, 0.7916, 0.9309], ["O", "2i", 0.1087, 0.3162, 0.4515], ["O", "2i", 0.2013, 0.6327, 0.1401], ["O", "2i", 0.2368, 0.1054, 0.6159], ["O", "2i", 0.2027, 0.5055, 0.9012], ["O", "2i", 0.2889, 0.6696, 0.6503], ["O", "2i", 0.3296, 0.2346, 0.1657], ["O", "2i", 0.3939, 0.2193, 0.4276], ["O", "2i", 0.4862, 0.4607, 0.6431], ["O", "2i", 0.5173, 0.8151, 0.061]], "relaxed_in": "r²SCAN", "starting_structure": "a calculated one from the Materials Project"}, "values": {"bulk_modulus_GPa": 33.8, "shear_modulus_GPa": 15.9, "young_modulus_GPa": 41.2, "poisson_ratio": 0.3, "elastically_stable": true, "elastic_constants_GPa": {"C11": 69.0, "C12": 6.4, "C13": 25.9, "C22": 60.7, "C23": 30.8, "C33": 93.4, "C44": 31.3, "C55": 29.1, "C66": 10.2, "C14": 8.5, "C15": -0.2, "C16": 3.1, "C24": -9.4, "C25": -3.2, "C26": 2.0, "C34": -18.0, "C35": -3.6, "C36": 12.7, "C45": 12.5, "C46": 7.9, "C56": -1.2}, "density_g_per_cm3": 3.12, "hydrostatic_bulk_modulus_GPa": 28.8, "bulk_modulus_bounds_GPa": [28.8, 38.8], "shear_modulus_bounds_GPa": [7.0, 24.8], "universal_anisotropy_index": 13, "bulk_over_shear_modulus": 2.13, "young_moduli_along_x_y_z_GPa": [42.3, 49.7, 23.2], "linear_compressibilities_along_x_y_z_per_TPa": [6.01, 13.0, 15.9], "longitudinal_sound_speed_km_per_s": 4.2, "transverse_sound_speed_km_per_s": 2.26, "mean_sound_speed_km_per_s": 2.52, "debye_temperature_K": 314, "minimum_lattice_thermal_conductivity_W_per_m_K": 0.85}, "ground_state": {"method": "r²SCAN", "program": "dft", "energy_above_hull_meV_per_atom": 48, "magnetic_order": "none"}, "notes_on_the_results": {"notes": ["The crystal is so anisotropic that its polycrystal's shear modulus, and what follows from that, is only a rough guide.", "The remaining notes are on the crystal's structure and ground state.", "The crystal's relaxation moved far from the starting structure.", "Another structure of this formula, one from the Materials Project in space group C2/c, lies 6 meV per atom below the crystal."]}, "run_times": {"this_property": ["r²SCAN relaxation in a fixed cell for the elastic constants, 13 runs (34 atoms, 48 k-points): from 17 s (2 steps) to 89 s (7 steps) on 16 vCPUs, summing to 10 min."]}}